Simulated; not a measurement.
{"formula": "ScRhIrSi2", "space_group": "I-4m2", "property": "electron–phonon coupling and superconductivity", "method": {"name": "Harmonic phonons and their coupling to the electrons by linear response in r²SCAN, without spin–orbit coupling, and then the isotropic Eliashberg equations, with an assumed μ* of 0.13, the conventional value (arXiv:cond-mat/9604124), which we take at the phonons' root mean square energy", "program": "dft", "known_error": "In our tests on 39 superconductors it gave 0.3 to 5.5 times the measured transition temperature, and typically 1.3 times, on 20 its λ was typically 1.5 times the value inferred from experiment, and a few metals that hardly superconduct, or don't, got transitions of up to 12 K."}, "notes": ["The mesh of phonons stands for a supercell 11 Å wide. The electrons' smearing of 0.4 eV, with which the phonons were calculated, can hide a weak charge-density wave. For the sums over the Fermi surface, the phonons and their coupling were interpolated onto a much denser mesh.", "Spin–orbit coupling is left out, which may matter with Ir.", "A transition temperature of zero means that none was found down to 0.1 K.", "Our own script gets the gap at 0 K, which is Δ and not 2Δ, from the isotropic transition by Mitrović's fit, the coherence length from that gap, and the penetration depth from λ and the plasma energy, as means over directions for a crystal without defects."], "caution": "Some of these results are doubtful; see the notes after them.", "structure": {"cell": {"a": 3.987, "c": 9.75}, "sites": [["Sc", "2a", 0, 0, 0], ["Rh", "2c", 0, 0.5, 0.25], ["Ir", "2d", 0, 0.5, 0.75], ["Si", "4e", 0, 0, 0.3803]], "relaxed_in": "r²SCAN", "starting_structure": "a calculated one from the Open Quantum Materials Database"}, "values": {"electron_phonon_coupling_lambda": 0.35, "lambda_by_the_element_that_moves": {"Sc": 0.11, "Rh": 0.07, "Ir": 0.09, "Si": 0.08}, "three_lowest_branches_share_of_lambda_percent": 32, "most_strongly_coupled_share_of_the_zone_that_gives_half_of_lambda_percent": 39, "superconducting_temperature_K": 0.11, "superconducting_temperature_at_other_mu_star_K": {"0.10": 0.35, "0.16": 0}, "superconducting_temperature_anisotropic_K": 0.17, "superconducting_temperature_by_mcmillans_formula_K": 0.12, "superconducting_temperature_by_allen_and_dynes_formula_K": 0.12, "superconducting_gap_meV": 0.016, "london_penetration_depth_nm": 51, "coherence_length_nm": 5000, "sommerfeld_coefficient_with_phonon_enhancement_mJ_per_K2_per_mol_of_formula_units": 6.8, "states_of_both_spins_at_fermi_level_per_eV_per_atom": 0.43, "plasma_energy_eV": 4.5, "root_mean_square_fermi_speed_1e6_m_per_s": 0.53, "coupling_weighted_logarithmic_mean_phonon_energy_meV": 20, "coupling_weighted_root_mean_square_phonon_energy_meV": 28, "lambda_times_mean_square_phonon_energy_meV2": 270, "phonon_energy_below_which_half_of_lambda_lies_meV": 18, "highest_phonon_energy_meV": 67}, "ground_state": {"method": "r²SCAN", "program": "dft", "energy_above_hull_meV_per_atom": 0, "magnetic_order": "none"}, "notes_on_the_results": {"notes": ["The density of states is averaged over much less than 0.1 eV, and a mean over that range differs from it.", "The anisotropic transition temperature is from equations that let the gap vary over the Fermi surface, and follow the density of states away from the Fermi level. At a quarter of that temperature, the middle 90% of the states at the Fermi level have gaps of 0.018 to 0.033 meV, a spread of 67% of their mean. With a transition under 1 K, that spread is unsure, and isn't among the values.", "With an eighth of the points on the mesh for the Fermi surface, λ comes out within 1%, and the transition within 0.1 K. The full mesh's density of states is within 3% of the converged one. The phonons' own mesh wasn't refined. At q = (0.5, 0, 0.5) in the reciprocal axes of the cell that is given, where a distortion would double the primitive cell, the phonons are merely interpolated, so an instability there could be missed."]}, "run_times": {"this_property": ["r²SCAN single point, 2 runs (5 atoms): 5 s (128 k-points) and 13 s (1,125 k-points) on 4 vCPUs (Intel Xeon).", "r²SCAN relaxation (5 atoms, 512 k-points, 5 steps): 15 s on 4 vCPUs (Intel Xeon).", "r²SCAN DFPT electron–phonon coupling with its ground state, Boltzmann resistivity and Eliashberg equations (5 atoms, 432 k-points, 16-point q-mesh, 8,192-point fine k- and q-mesh): 46 min on 16 vCPUs (Intel Xeon).", "Together these used 12 vCPU-hours."]}}